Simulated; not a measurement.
{"formula": "YHfNi10", "space_group": "Pmmm", "property": "magnetic ground state among collinear orders", "method": {"name": "r²SCAN", "program": "dft", "known_error": "On metals of V to Ni other than oxides and halides in our tests, it told rightly whether a magnet has a net moment or is an antiferromagnet in 82 of 96, made strong magnets' net moments 14% too large on average, and gave moments to 13 of 22 that have no magnetic order. Its competing phases and elements may have used any of our builds. Put on one zero, their energies agreed within 0.13 meV per atom in nine of ten, but about one magnetic run in fifty ended in another state."}, "notes": ["The moments are spins alone, and a site's is that within a sphere whose radius is about 0.4 of its atom's shortest bond.", "A label such as Ni1 counts that element's sites, in the structure's order.", "The values with spin–orbit coupling rest on a further run, with no atom moved and the spins started along c. All the others leave it out.", "Moments that are too large can reverse the polarisation's sign, as they do in iron.", "In our tests r²SCAN made most magnetic metals' net moments too large, a few by over half. A weak moment can be several times too large, and even a large one may not be real."], "caution": "Some of these results are doubtful; see the notes after them.", "values": {"magnetic_order": "ferromagnetic", "kind_of_order_is_decided_in_this_method": true, "net_moment_μB_per_formula_unit": 3.45, "magnetisation_T": 0.26, "site_moments_μB": {"Y": -0.06, "Hf": -0.08, "Ni1": 0.49, "Ni2": 0.46, "Ni3": 0.33, "Ni4": 0.36, "Ni5": 0.47}, "spin_polarisation_at_fermi_level_percent": -47, "with_spin_orbit": {"sizes_of_spin_moments_μB": {"Ni": {"from": 0.32, "to": 0.5}}, "net_spin_moment_μB_per_formula_unit": 3.4}, "without_it_on_the_same_k_points": {"sizes_of_spin_moments_μB": {"Ni": {"from": 0.32, "to": 0.5}}, "net_spin_moment_μB_per_formula_unit": 3.42}, "list_of_orders": [{"order": "parallel spins", "energy_meV_per_magnetic_atom": 0}, {"order": "no moments", "energy_meV_per_magnetic_atom": 22}]}, "structure": {"cell": {"a": 3.914, "b": 4.755, "c": 8.252}, "sites": [["Y", "1a", 0, 0, 0], ["Hf", "1g", 0, 0.5, 0.5], ["Ni", "1d", 0.5, 0, 0.5], ["Ni", "1f", 0.5, 0.5, 0], ["Ni", "2q", 0, 0, 0.3406], ["Ni", "2r", 0, 0.5, 0.1764], ["Ni", "4v", 0.5, 0.2543, 0.2572]], "relaxed_in": "r²SCAN", "starting_structure": "a calculated one from the Alexandria database"}, "ground_state": {"method": "r²SCAN", "program": "dft", "energy_above_hull_meV_per_atom": 34}, "notes_on_the_results": {"notes": ["By their coarse meshes of k-points, the list's energies can be several meV off.", "The polarisation is averaged over about 0.1 eV, and is negative since it favours the minority spin.", "DFT often gives a metal weak moments that the real one lacks, so this one's may not be real.", "This is the lowest state found from 12 collinear starts. The list's distances and energies, per Ni, are from rougher runs with fewer k-points, on the structure relaxed from parallel spins. With the two compared states relaxed and with the full k-points, the best other state lies 23 meV per Ni higher."]}}